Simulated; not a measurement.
{"material": "amorphous SiO₂/largely crystalline HfO₂ with an oxide layer of 50% Mo and 50% Pr", "family": "dipole layers between amorphous silica and largely crystalline hafnia", "design": {"dopant": "Pr", "codopant": "Mo", "share": 50}, "added_cations_1e14_per_cm2": {"Mo": 3.63, "Pr": 3.63}, "method": "Learned potentials made this structure. NEP89 quenched the two films, and PET-MAD relaxed them, and then, with every mass set to 25 u, melted the middle of the stack at 5000 K, held it at 3200 K for 4.5 ps, cooled it to 1400 K in 9 ps and then to 100 K, and relaxed it. r²SCAN in our DFT code at 500 eV (PAW, Γ point, dipole correction) then relaxed it for up to 12 steps, towards 0.12 eV/Å. Atoms tagged 0 stayed where the potentials put them, and those tagged 2 moved as one body. The undoped stacks' and crystalline oxides' values were calculated beforehand in our DFT code, with the same PAW files. A threshold shift is the vacuum step of a blank, which is the same stack with a layer of HfO₂, less this stack's. The learned potential is poor for open 4f shells, so it melted La in place of Pr, and only the DFT relaxation tells the two apart. There Pr is trivalent, with its 4f electrons held in the core, so their levels are left out of the gap.", "check_against_measurements": "This method missed its check: for six elements, differences between mean shifts were 0.32 V off, where 0.25 was allowed and predicting no change gives 0.44. That supports a large change's direction, and not its size. The other quantities are unchecked. No measured shift was compared for Mo. No measured shift was compared for Pr.", "limits": "There is no silicon channel, gate metal or fixed charge, and the layer was put at the interface by hand. The potentials have no explicit long-range electrostatics. PET-MAD's energies favour large dipoles more than r²SCAN's do, so it probably exaggerates differences between layers. The slab's free faces can set its gap. The melt's height is fixed by an assumed volume for each oxide, which the added thickness mostly repeats.", "note": "This is one small glass. Its step scatters from glass to glass by 0.6 to 1.2 V, depending on the layer, so only the mean of many is a prediction. A state's shares are as our DFT code divides it among the atoms, and another division would give other shares.", "caution": "Some of these results are doubtful; see the notes after them.", "zero_of_the_shifts": "The blank only adds HfO₂ to HfO₂, which should shift nothing, yet its vacuum step lies 0.26 ± 0.05 V from that of the stack with no layer, for an unknown cause. So the zero of these shifts is unsure by about that much, and those from the blank were mostly more negative than the measured ones.", "threshold_shift_of_all_cells_V": {"mean": -0.447, "standard_error": 0.077, "cells": 127, "mean_from_the_stack_with_no_layer": -0.185}, "r2SCAN": {"vacuum_step_hafnia_less_silica_eV": 0.727, "slab_gap_eV": 1.674, "highest_filled_state_shares": {"O": 0.95, "Si": 0.0, "Hf": 0.05, "Pr": 0.0, "Mo": 0.0}, "lowest_empty_state_shares": {"O": 0.39, "Si": 0.01, "Hf": 0.01, "Pr": 0.02, "Mo": 0.58}, "threshold_shift_V": -1.274, "largest_force_left_eV_per_angstrom": 0.528, "dopants": {"Mo": {"effective_coordination_number": 3.95, "oxygen_bond_angstrom": 1.785, "share_of_its_oxygens_on_Si": 0.29, "share_of_its_oxygens_on_Hf": 0.24}, "Pr": {"effective_coordination_number": 5.1, "oxygen_bond_angstrom": 2.378, "share_of_its_oxygens_on_Si": 0.37, "share_of_its_oxygens_on_Hf": 0.42}}, "Si_O_Si_bridges": 42, "oxygens_on_one_Si": 12, "O_O_bonds": 0}, "structure_from_the_learned_potentials": {"cell_angstrom": [10.5, 10.5, 30.0], "elements": "O O Si Si O O O O O Si O O O Si Si Si O O Si O Si O O Si O Si O Si O O O O O O O Si Si O Si O Si Si Si O O O Si Si O Si O O O O Si O O Si O O O O O O Si O O O O O Si O Hf O O O O Hf Hf Hf O O O O O Hf O Hf O Hf O O O O Hf Hf O O Hf O O O Hf Hf Hf O O O O Hf O O Hf O O Hf Hf O O O O O O O O Hf O Hf O O O O Hf O O O Hf Hf O Hf O O Hf O O O O O O O O Pr Mo O Mo O Mo O O O Pr O O Mo Pr O O Pr O O", "tags": "01011100010100111110101100111011011000000010000101000001101110110101001122121222111121212111222212121112122211222112112212211112111212212221121211111111111111111111111111", "positions_angstrom": [[4.548, 9.423, 6.258], [0.783, 5.411, 10.879], [1.286, 8.733, 8.867], [10.401, 5.74, 9.587], [1.879, 10.42, 12.74], [5.164, 8.879, 9.502], [8.358, 1.677, 8.428], [8.595, 7.397, 7.721], [8.01, 4.345, 7.533], [3.702, 6.941, 12.163], [7.079, 8.586, 5.768], [2.386, 3.634, 9.848], [4.397, 6.359, 8.645], [4.321, 5.8, 7.148], [5.258, 7.278, 9.66], [2.585, 9.868, 11.337], [8.571, 8.849, 10.059], [9.708, 8.206, 15.339], [8.499, 8.24, 14.256], [0.946, 1.65, 8.41], [8.268, 7.45, 9.294], [2.76, 8.645, 8.179], [6.08, 0.96, 9.757], [2.047, 5.409, 16.544], [8.089, 6.135, 5.542], [7.242, 4.876, 6.189], [8.819, 0.654, 11.364], [5.51, 10.122, 10.517], [5.472, 2.459, 15.794], [6.336, 0.711, 5.286], [5.062, 6.861, 11.233], [4.216, 6.968, 13.719], [6.229, 2.314, 7.325], [2.834, 8.215, 11.797], [9.153, 3.571, 12.383], [0.662, 1.818, 6.799], [0.393, 9.435, 6.192], [3.767, 2.085, 8.26], [6.037, 2.273, 5.728], [2.039, 2.406, 6.223], [8.977, 3.139, 7.997], [6.831, 1.205, 8.326], [2.358, 2.068, 9.309], [0.237, 0.528, 5.893], [6.647, 10.227, 7.705], [4.456, 2.57, 5.587], [3.451, 2.866, 6.842], [8.27, 9.618, 11.467], [1.895, 8.942, 5.75], [2.016, 4.447, 11.202], [9.952, 2.892, 6.714], [6.951, 3.549, 5.216], [3.434, 4.455, 7.125], [9.718, 8.455, 5.599], [8.378, 7.651, 6.134], [4.175, 10.29, 11.36], [8.067, 6.693, 13.98], [3.227, 8.516, 6.605], [6.654, 9.681, 11.587], [3.087, 5.456, 11.875], [2.385, 1.212, 10.681], [3.613, 6.975, 6.278], [2.394, 6.876, 17.224], [6.778, 6.878, 9.423], [6.135, 9.835, 6.208], [9.998, 4.235, 8.941], [0.512, 7.299, 9.044], [8.979, 6.276, 10.177], [0.296, 9.447, 7.805], [5.799, 5.492, 6.582], [4.382, 5.638, 14.64], [1.43, 9.493, 10.245], [1.444, 0.234, 23.254], [5.279, 8.988, 22.775], [9.13, 7.21, 20.873], [0.076, 0.237, 24.727], [1.177, 7.267, 21.09], [9.281, 1.983, 24.354], [1.443, 7.234, 23.253], [9.281, 8.982, 24.357], [3.629, 5.464, 19.202], [8.798, 9.018, 19.144], [0.982, 8.845, 18.963], [8.146, 1.431, 14.033], [5.324, 7.237, 24.733], [7.638, 7.256, 19.441], [8.136, 0.233, 24.782], [5.015, 5.465, 20.685], [2.556, 1.984, 22.97], [10.253, 5.509, 20.629], [3.886, 3.656, 20.874], [6.43, 0.212, 21.072], [0.077, 7.236, 24.727], [8.136, 3.734, 24.781], [4.028, 8.982, 24.358], [6.693, 7.234, 23.259], [9.118, 3.809, 20.817], [0.029, 5.489, 22.77], [2.397, 0.229, 19.375], [7.804, 1.984, 22.971], [7.448, 0.102, 17.268], [6.376, 2.035, 19.162], [7.62, 3.74, 19.419], [1.444, 3.734, 23.253], [4.98, 8.995, 20.621], [8.135, 7.233, 24.784], [5.324, 0.236, 24.732], [7.805, 5.485, 22.97], [3.622, 1.963, 18.863], [5.021, 1.979, 20.622], [7.807, 8.983, 22.971], [5.325, 3.736, 24.733], [4.028, 5.483, 24.359], [1.123, 5.468, 19.197], [1.145, 3.755, 21.128], [4.029, 1.982, 24.36], [7.708, 0.317, 19.441], [6.421, 5.503, 19.277], [0.029, 8.988, 22.77], [5.278, 5.488, 22.776], [3.919, 7.234, 20.943], [0.076, 3.735, 24.726], [2.883, 3.734, 24.781], [6.422, 7.335, 21.094], [7.74, 4.142, 14.664], [10.249, 2.025, 20.63], [9.164, 0.268, 20.901], [6.693, 0.233, 23.26], [3.892, 0.279, 20.815], [8.894, 5.576, 18.863], [6.424, 3.713, 21.118], [2.884, 0.233, 24.782], [2.481, 7.148, 19.467], [0.029, 1.988, 22.768], [2.557, 8.984, 22.967], [4.963, 9.397, 16.555], [9.28, 5.484, 24.355], [6.692, 3.734, 23.259], [5.277, 1.989, 22.775], [2.394, 3.759, 19.459], [7.362, 7.464, 17.271], [2.883, 7.233, 24.78], [10.239, 8.979, 20.631], [2.556, 5.484, 22.969], [1.157, 2.017, 19.213], [7.257, 4.006, 17.22], [2.116, 0.166, 17.241], [1.208, 1.78, 14.611], [6.273, 9.013, 19.003], [1.175, 0.136, 21.036], [2.372, 3.998, 17.308], [8.914, 5.858, 16.34], [2.096, 1.728, 13.135], [2.915, 5.219, 15.138], [6.63, 9.129, 16.781], [5.33, 5.568, 16.028], [6.32, 3.96, 15.711], [3.492, 8.946, 19.15], [3.671, 1.885, 13.76], [8.856, 2.018, 19.086], [3.137, 1.954, 16.463], [7.213, 8.974, 14.998], [0.514, 5.515, 16.094], [8.209, 2.075, 12.467], [7.261, 5.18, 12.43], [1.639, 3.341, 12.341], [8.84, 8.921, 12.806], [1.127, 8.763, 16.658], [5.314, 4.578, 13.831], [6.663, 2.811, 12.05]]}, "structure_after_r2SCAN": {"cell_angstrom": [10.5, 10.5, 30.0], "elements": "O O Si Si O O O O O Si O O O Si Si Si O O Si O Si O O Si O Si O Si O O O O O O O Si Si O Si O Si Si Si O O O Si Si O Si O O O O Si O O Si O O O O O O Si O O O O O Si O Hf O O O O Hf Hf Hf O O O O O Hf O Hf O Hf O O O O Hf Hf O O Hf O O O Hf Hf Hf O O O O Hf O O Hf O O Hf Hf O O O O O O O O Hf O Hf O O O O Hf O O O Hf Hf O Hf O O Hf O O O O O O O O Pr Mo O Mo O Mo O O O Pr O O Mo Pr O O Pr O O", "tags": "01011100010100111110101100111011011000000010000101000001101110110101001122121222111121212111222212121112122211222112112212211112111212212221121211111111111111111111111111", "positions_angstrom": [[4.548, 9.423, 6.258], [0.834, 5.479, 10.852], [1.286, 8.733, 8.867], [10.409, 5.751, 9.591], [1.926, 10.318, 12.713], [5.254, 8.849, 9.428], [8.358, 1.677, 8.428], [8.595, 7.397, 7.721], [8.01, 4.345, 7.533], [3.76, 6.846, 12.126], [7.079, 8.586, 5.768], [2.347, 3.717, 9.711], [4.397, 6.359, 8.645], [4.321, 5.8, 7.148], [5.297, 7.258, 9.638], [2.584, 9.637, 11.399], [8.497, 8.861, 9.942], [9.739, 8.108, 15.08], [8.528, 8.227, 14.018], [0.946, 1.65, 8.41], [8.25, 7.425, 9.281], [2.76, 8.645, 8.179], [6.033, 0.967, 9.726], [1.977, 5.246, 16.044], [8.089, 6.135, 5.542], [7.242, 4.876, 6.189], [8.842, 0.662, 11.13], [5.508, 10.098, 10.472], [5.592, 2.317, 15.356], [6.336, 0.711, 5.286], [5.12, 6.891, 11.211], [4.23, 6.915, 13.675], [6.229, 2.314, 7.325], [2.79, 8.05, 11.759], [9.228, 3.657, 11.844], [0.662, 1.818, 6.799], [0.393, 9.435, 6.192], [3.767, 2.085, 8.26], [6.037, 2.273, 5.728], [2.039, 2.406, 6.223], [8.977, 3.139, 7.997], [6.831, 1.205, 8.326], [2.346, 2.121, 9.303], [0.237, 0.528, 5.893], [6.647, 10.227, 7.705], [4.456, 2.57, 5.587], [3.451, 2.866, 6.842], [8.276, 9.658, 11.349], [1.895, 8.942, 5.75], [2.033, 4.462, 11.12], [9.952, 2.892, 6.714], [6.951, 3.549, 5.216], [3.434, 4.455, 7.125], [9.718, 8.455, 5.599], [8.378, 7.651, 6.134], [4.11, 10.187, 11.224], [8.059, 6.709, 13.673], [3.227, 8.516, 6.605], [6.659, 9.704, 11.541], [3.195, 5.388, 11.732], [2.362, 1.367, 10.723], [3.613, 6.975, 6.278], [2.356, 6.718, 16.683], [6.791, 6.764, 9.391], [6.135, 9.835, 6.208], [9.994, 4.258, 8.923], [0.512, 7.299, 9.044], [8.991, 6.291, 10.186], [0.296, 9.447, 7.805], [5.799, 5.492, 6.582], [4.44, 5.479, 14.426], [1.463, 9.52, 10.228], [1.324, 0.18, 22.764], [5.159, 8.935, 22.285], [9.02, 7.165, 20.392], [-0.044, 0.184, 24.237], [1.068, 7.217, 20.587], [9.161, 1.93, 23.865], [1.324, 7.18, 22.763], [9.161, 8.929, 23.867], [3.545, 5.397, 18.723], [8.672, 8.984, 18.676], [0.88, 8.75, 18.426], [8.785, 1.554, 13.842], [5.204, 7.183, 24.243], [7.544, 7.198, 18.961], [8.016, 0.18, 24.293], [4.923, 5.408, 20.2], [2.436, 1.93, 22.481], [10.163, 5.468, 20.149], [3.782, 3.604, 20.418], [6.313, 0.142, 20.57], [-0.043, 7.183, 24.238], [8.016, 3.681, 24.292], [3.908, 8.929, 23.868], [6.573, 7.181, 22.769], [9.026, 3.767, 20.36], [-0.091, 5.436, 22.28], [2.319, 0.186, 18.88], [7.684, 1.931, 22.481], [7.212, 0.119, 16.86], [6.287, 2.009, 18.699], [7.538, 3.685, 18.982], [1.324, 3.681, 22.764], [4.862, 8.926, 20.142], [8.015, 7.18, 24.294], [5.204, 0.182, 24.242], [7.685, 5.432, 22.48], [3.564, 1.929, 18.415], [4.92, 1.93, 20.153], [7.687, 8.93, 22.481], [5.205, 3.682, 24.244], [3.908, 5.43, 23.87], [1.031, 5.411, 18.702], [1.035, 3.71, 20.64], [3.909, 1.929, 23.87], [7.619, 0.29, 18.976], [6.345, 5.434, 18.79], [-0.09, 8.935, 22.281], [5.158, 5.435, 22.286], [3.799, 7.171, 20.465], [-0.044, 3.682, 24.236], [2.764, 3.681, 24.292], [6.302, 7.281, 20.595], [7.875, 4.128, 14.286], [10.161, 1.967, 20.152], [9.065, 0.219, 20.43], [6.573, 0.18, 22.77], [3.786, 0.219, 20.323], [8.838, 5.546, 18.395], [6.31, 3.666, 20.645], [2.764, 0.18, 24.292], [2.387, 7.075, 18.985], [-0.091, 1.935, 22.279], [2.437, 8.931, 22.477], [4.863, 9.222, 16.001], [9.16, 5.43, 23.866], [6.572, 3.681, 22.769], [5.158, 1.936, 22.286], [2.299, 3.7, 19.007], [7.307, 7.392, 16.793], [2.763, 7.18, 24.291], [10.14, 8.93, 20.131], [2.436, 5.431, 22.479], [1.08, 1.95, 18.746], [7.371, 3.886, 16.806], [2.186, 0.138, 16.761], [1.376, 1.803, 14.369], [6.143, 8.904, 18.489], [1.07, 0.056, 20.526], [2.255, 3.874, 16.883], [8.936, 5.774, 15.992], [2.196, 1.716, 12.856], [2.986, 4.905, 14.745], [6.512, 9.065, 16.413], [5.332, 5.313, 15.805], [6.428, 3.824, 15.319], [3.395, 8.872, 18.655], [3.797, 1.889, 13.381], [8.773, 1.969, 18.627], [3.255, 1.952, 16.068], [7.26, 9.023, 14.655], [0.505, 5.338, 15.45], [8.449, 2.118, 12.284], [7.36, 5.159, 12.187], [1.626, 3.381, 12.234], [8.967, 8.949, 12.604], [1.239, 8.704, 16.163], [5.428, 4.582, 13.501], [6.796, 2.641, 12.116]]}, "notes_on_the_results": {"known_limit": "Where our DFT code holds a lanthanide's 4f shell in the core, it uses pslibrary's PAW files with an added f projector. That projector was set by agreement with VASP, so a repeat in VASP isn't wholly independent. "}, "run_times": ["melt and quench of 2 cells with the learned potential PET-MAD, 64 runs (170 atoms): 4,188 to 8,327 s each on 4 vCPUs (AMD EPYC).", "r²SCAN relaxation in our DFT code, 128 runs (170 atoms): 178 to 1,289 s each on 16 vCPUs (AMD EPYC, Intel Xeon).", "HSE06 single point in our DFT code, 4 runs (170 atoms): 519 to 1,327 s each on 16 vCPUs (AMD EPYC, Intel Xeon)."]}